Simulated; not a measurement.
{"formula": "Ba3InAs3", "space_group": "Pnma", "property": "spin–orbit splittings at the band edges", "method": {"name": "r²SCAN with spin–orbit coupling", "program": "dft", "known_error": "In our tests on 11 semiconductors with no atom heavier than tellurium, r²SCAN's split-off energies were typically 5% under the measured ones (in Carrier and Wei, arXiv:cond-mat/0403409), while its gaps are usually too narrow, and its spin splittings have had only one test against measurement (Sakano et al., arXiv:1205.3005)."}, "notes": ["The bands, and so the gap, were made self-consistent with spin–orbit coupling, with no atom moved.", "The crystal has an inversion, which with time reversal keeps every level twofold, so no band's spins are split."], "caution": "The crystal's structure or ground state is in some doubt; see the notes after the results.", "values": {"r²SCAN_gap_without_the_coupling_eV": 0.78, "r²SCAN_gap_with_the_coupling_eV": 0.72, "valence_top_at": "Γ", "conduction_bottom_at": "Γ", "valence_spin_splitting_meV": 0, "valence_spin_splitting_coefficient_α_eV_Å": 0, "conduction_spin_splitting_meV": 0, "conduction_spin_splitting_coefficient_α_eV_Å": 0}, "structure": {"cell": {"a": 13.985, "b": 4.617, "c": 14.43}, "sites": [["Ba", "4c", 0.0805, 0.25, 0.108], ["Ba", "4c", 0.2773, 0.25, 0.3001], ["Ba", "4c", 0.3641, 0.25, 0.0012], ["In", "4c", 0.0548, 0.25, 0.7031], ["As", "4c", 0.042, 0.25, 0.3507], ["As", "4c", 0.087, 0.25, 0.8853], ["As", "4c", 0.2336, 0.25, 0.628]], "relaxed_in": "r²SCAN+rVV10", "starting_structure": "a measured one from the Crystallography Open Database"}, "ground_state": {"method": "r²SCAN+rVV10", "program": "dft", "energy_above_hull_meV_per_atom": 0, "magnetic_order": "none"}, "notes_on_the_results": {"notes": ["Without the coupling, the conduction edge at Γ has three levels within 192 meV. With it, the second pair of levels there lies 157 meV higher than the first, and the third 190 meV higher. The closest fit to one threefold level has a split-off energy of under 1 meV. That doesn't count as a value, since unrelated levels can fit so small an energy by chance.", "Without the coupling, the valence edge isn't a threefold level that lies clear of the other bands, so it gets no split-off energy.", "The remaining notes are on the crystal's structure and ground state.", "An estimate puts this formula's other structure higher. It rests on a stored DFT result in the DFT code's r²SCAN, shifted by a fit to the scale of the DFT code's r²SCAN+rVV10. Only the shift depends on a structure that a learned potential relaxed.", "At its size, the gap in r²SCAN+rVV10 is typically 20 to 40% too narrow, by our tests, and can be under half the real one."]}, "run_times": {"this_property": ["r²SCAN single point (28 atoms, 12 k-points): 25 s on 4 vCPUs (AMD EPYC).", "r²SCAN single point (28 atoms, 40 k-points): 16 s on 16 vCPUs (AMD EPYC).", "r²SCAN single point with band energies, 2 runs (28 atoms, 32 k-points): 24 s (bands at 4 k-points) and 32 s (bands at 62 k-points) on 16 vCPUs (AMD EPYC).", "r²SCAN+SOC single point with band energies (28 atoms, 20 k-points, with a search for the band edges over many further k-points): 77 s on 16 vCPUs (AMD EPYC).", "Together these used 41 vCPU-minutes."]}}